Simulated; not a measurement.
{"material": "amorphous In₂Ti₂O₇ on GaN", "family": "amorphous insulators on GaN and silicon carbide", "design": {"channel": "GaN", "host": "Ti", "guest": "In", "share": 0.5, "nitrogen": 0}, "what": "one periodic stack of amorphous In₂Ti₂O₇ and GaN(0001), with two interfaces", "formula": "Ga120In20Ti20H18N120O79", "method": "Quenched from the melt with the learned potential PET-MAD, and partly relaxed in r²SCAN with the channel's inner planes held. The barriers use this stack's line-up, HSE06 edges for the channel, and dielectric-dependent PBE0 edges for the vibrating glass. The channel is two mirrored halves, whose backs are capped with hydrogen and face each other across a gap.", "check_against_measurements": {"summary": "Barriers for holes were compared with 18 photoemission values from three groups, mostly of simple oxides on GaN. A change of insulator within one group's values was 0.63 eV off, against 1.03 eV for predicting no change, but among the metal oxides alone it was hardly better than predicting no change. Barriers for electrons failed the same check (1.6 eV off, no better than no change), and oxynitrides, the interface's own dipole and the other properties are unchecked.", "properties": {"barrier for holes": {"bar": "missed, with an error in a change of 0.63 eV, where 0.5 was allowed and predicting no change gives 1.03", "least_change_taken_as_resolved": "0.65 eV"}}, "failed": {"barrier for electrons": "an error in a change of 1.63 eV, against a bar of 0.50 and 1.60 for predicting no change"}}, "known_limit": "Against 12 measured cases on GaN and SiC, ten of this method's conduction edges were within about 0.8 eV, as often high as low. MgO's was about 3 eV too low, and that of an oxide of Al and Ti 1.5 eV too high. So a change in the barrier for electrons between insulators was no better than predicting none.", "caveats": ["By our own rule, a cell is partly crystallised if its cations' strongest Bragg peak is over half a perfect crystal's. Glassy ones have 0.15 to 0.4 of it, and some lie between.", "The hybrid's gaps of these glasses can miss those of real films by about 2 eV either way. Silica's is 9.9 eV against a measured 8.9 (Afanas'ev and Stesmans, 2000), and MgO's barriers on GaN are 2.3 eV for holes and 0.1 for electrons, against a measured 1.2 and 2.8 (Supardan and colleagues, 2019)."], "against_photoemission": "This very pair wasn't compared. In the check's TiO₂ on GaN, the insulator's conduction edge over the channel's valence edge is 0.53 eV above one group's measured value, and the barrier for holes is 0.34 eV above one group's measured value. This design may miss by another amount.", "quench_ps": 13.8, "partly_crystallised": false, "strongest_bragg_peak_of_the_cations": 0.342, "barriers_ev": {"electrons": -0.014, "holes": 1.26}, "r2scan_gap_at_one_k_point_ev": 2.091, "largest_force_left_ev_angstrom": 0.119, "structure_from_learned_potential": {"lattice_angstrom": [[9.567, 5.524, 0.0], [-9.567, 5.524, 0.0], [0.0, 0.0, 45.146]], "sites_fractional": [["Ga", 0.9999, 0.4949, 0.6209], ["Ga", 0.1658, 0.8275, 0.6211], ["Ga", 0.9954, 0.9913, 0.6229], ["Ga", 0.1657, 0.3235, 0.6223], ["Ga", 0.333, 0.6616, 0.6237], ["Ga", 0.3324, 0.1581, 0.6216], ["Ga", 0.4946, 0.49, 0.621], ["Ga", 0.6629, 0.827, 0.6218], ["Ga", 0.4996, 0.9948, 0.6202], ["Ga", 0.668, 0.3283, 0.6213], ["Ga", 0.8316, 0.6607, 0.6202], ["Ga", 0.8327, 0.1616, 0.6213], ["N", 0.1668, 0.6612, 0.6076], ["N", 0.3324, 0.9939, 0.6069], ["N", 0.164, 0.1554, 0.6074], ["N", 0.3291, 0.4929, 0.6076], ["N", 0.4988, 0.8275, 0.6072], ["N", 0.4999, 0.3259, 0.6075], ["N", 0.6622, 0.6595, 0.6078], ["N", 0.8303, 0.9938, 0.6076], ["N", 0.6673, 0.1622, 0.6068], ["N", 0.833, 0.4959, 0.6067], ["N", 0.9988, 0.8286, 0.6073], ["N", 0.0007, 0.3275, 0.6077], ["Ga", 0.1673, 0.666, 0.5644], ["Ga", 0.3331, 0.9994, 0.5639], ["Ga", 0.1661, 0.1649, 0.5644], ["Ga", 0.3323, 0.4994, 0.5645], ["Ga", 0.4996, 0.8321, 0.5642], ["Ga", 0.5001, 0.3323, 0.5642], ["Ga", 0.6658, 0.6659, 0.5642], ["Ga", 0.8331, 0.9992, 0.5643], ["Ga", 0.6669, 0.1662, 0.5639], ["Ga", 0.8334, 0.4995, 0.5638], ["Ga", 0.0003, 0.8335, 0.5641], ["Ga", 0.0005, 0.3326, 0.5643], ["N", 0.0, 0.5, 0.5498], ["N", 0.1667, 0.8333, 0.5498], ["N", 0.0, 0.0, 0.5498], ["N", 0.1667, 0.3333, 0.5498], ["N", 0.3333, 0.6667, 0.5498], ["N", 0.3333, 0.1667, 0.5498], ["N", 0.5, 0.5, 0.5498], ["N", 0.6667, 0.8333, 0.5498], ["N", 0.5, 0.0, 0.5498], ["N", 0.6667, 0.3333, 0.5498], ["N", 0.8333, 0.6667, 0.5498], ["N", 0.8333, 0.1667, 0.5498], ["Ga", 0.0, 0.5, 0.5064], ["Ga", 0.1667, 0.8333, 0.5064], ["Ga", 0.0, 0.0, 0.5064], ["Ga", 0.1667, 0.3333, 0.5064], ["Ga", 0.3333, 0.6667, 0.5064], ["Ga", 0.3333, 0.1667, 0.5064], ["Ga", 0.5, 0.5, 0.5064], ["Ga", 0.6667, 0.8333, 0.5064], ["Ga", 0.5, 0.0, 0.5064], ["Ga", 0.6667, 0.3333, 0.5064], ["Ga", 0.8333, 0.6667, 0.5064], ["Ga", 0.8333, 0.1667, 0.5064], ["N", 0.1667, 0.6667, 0.4922], ["N", 0.3333, 1.0, 0.4922], ["N", 0.1667, 0.1667, 0.4922], ["N", 0.3333, 0.5, 0.4922], ["N", 0.5, 0.8333, 0.4922], ["N", 0.5, 0.3333, 0.4922], ["N", 0.6667, 0.6667, 0.4922], ["N", 0.8333, 1.0, 0.4922], ["N", 0.6667, 0.1667, 0.4922], ["N", 0.8333, 0.5, 0.4922], ["N", 0.0, 0.8333, 0.4922], ["N", 1.0, 0.3333, 0.4922], ["Ga", 0.1667, 0.6667, 0.4489], ["Ga", 0.3333, 1.0, 0.4489], ["Ga", 0.1667, 0.1667, 0.4489], ["Ga", 0.3333, 0.5, 0.4489], ["Ga", 0.5, 0.8333, 0.4489], ["Ga", 0.5, 0.3333, 0.4489], ["Ga", 0.6667, 0.6667, 0.4489], ["Ga", 0.8333, 1.0, 0.4489], ["Ga", 0.6667, 0.1667, 0.4489], ["Ga", 0.8333, 0.5, 0.4489], ["Ga", 0.0, 0.8333, 0.4489], ["Ga", 1.0, 0.3333, 0.4489], ["N", 0.0, 0.5, 0.4347], ["N", 0.1667, 0.8333, 0.4347], ["N", 0.0, 0.0, 0.4347], ["N", 0.1667, 0.3333, 0.4347], ["N", 0.3333, 0.6667, 0.4347], ["N", 0.3333, 0.1667, 0.4347], ["N", 0.5, 0.5, 0.4347], ["N", 0.6667, 0.8333, 0.4347], ["N", 0.5, 0.0, 0.4347], ["N", 0.6667, 0.3333, 0.4347], ["N", 0.8333, 0.6667, 0.4347], ["N", 0.8333, 0.1667, 0.4347], ["Ga", 0.0, 0.5, 0.3914], ["Ga", 0.1667, 0.8333, 0.3914], ["Ga", 0.0, 0.0, 0.3914], ["Ga", 0.1667, 0.3333, 0.3914], ["Ga", 0.3333, 0.6667, 0.3914], ["Ga", 0.3333, 0.1667, 0.3914], ["Ga", 0.5, 0.5, 0.3914], ["Ga", 0.6667, 0.8333, 0.3914], ["Ga", 0.5, 0.0, 0.3914], ["Ga", 0.6667, 0.3333, 0.3914], ["Ga", 0.8333, 0.6667, 0.3914], ["Ga", 0.8333, 0.1667, 0.3914], ["N", 0.1667, 0.6667, 0.3772], ["N", 0.3333, 1.0, 0.3772], ["N", 0.1667, 0.1667, 0.3772], ["N", 0.3333, 0.5, 0.3772], ["N", 0.5, 0.8333, 0.3772], ["N", 0.5, 0.3333, 0.3772], ["N", 0.6667, 0.6667, 0.3772], ["N", 0.8333, 1.0, 0.3772], ["N", 0.6667, 0.1667, 0.3772], ["N", 0.8333, 0.5, 0.3772], ["N", 0.0, 0.8333, 0.3772], ["N", 1.0, 0.3333, 0.3772], ["H", 0.3333, 1.0, 0.3546], ["H", 0.1667, 0.1667, 0.3546], ["H", 0.3333, 0.5, 0.3546], ["H", 0.5, 0.8333, 0.3546], ["H", 0.6667, 0.6667, 0.3546], ["H", 0.6667, 0.1667, 0.3546], ["H", 0.8333, 0.5, 0.3546], ["H", 0.0, 0.8333, 0.3546], ["H", 1.0, 0.3333, 0.3546], ["Ga", 0.0042, 0.5023, 0.9986], ["Ga", 0.1687, 0.8329, 0.9986], ["Ga", 0.0016, 0.9991, 0.9996], ["Ga", 0.1707, 0.3323, 0.9997], ["Ga", 0.3341, 0.6649, 0.9997], ["Ga", 0.336, 0.1645, 0.9988], ["Ga", 0.5091, 0.5058, 0.0008], ["Ga", 0.6726, 0.8346, 0.0015], ["Ga", 0.5001, 0.9988, 0.0006], ["Ga", 0.6704, 0.3335, 0.0001], ["Ga", 0.8403, 0.6661, 0.999], ["Ga", 0.832, 0.1632, 0.9994], ["N", 0.1677, 0.6667, 0.0142], ["N", 0.3342, 0.9993, 0.0136], ["N", 0.1707, 0.1661, 0.0136], ["N", 0.3369, 0.4995, 0.014], ["N", 0.5016, 0.8316, 0.0141], ["N", 0.502, 0.3325, 0.0134], ["N", 0.6756, 0.67, 0.0145], ["N", 0.8368, 0.0021, 0.0151], ["N", 0.6672, 0.1657, 0.0143], ["N", 0.8377, 0.4992, 0.0143], ["N", 0.0041, 0.8318, 0.014], ["N", 0.0013, 0.3322, 0.0122], ["Ga", 0.1665, 0.6668, 0.0571], ["Ga", 0.333, 0.9998, 0.0571], ["Ga", 0.1672, 0.1664, 0.057], ["Ga", 0.3338, 0.5001, 0.0573], ["Ga", 0.4999, 0.8328, 0.0574], ["Ga", 0.5001, 0.3328, 0.057], ["Ga", 0.6685, 0.6672, 0.0576], ["Ga", 0.8342, 0.0006, 0.0577], ["Ga", 0.667, 0.1667, 0.0574], ["Ga", 0.8343, 0.5003, 0.0572], ["Ga", 0.0006, 0.8327, 0.057], ["Ga", 0.0, 0.3334, 0.0566], ["N", 0.0, 0.5, 0.0717], ["N", 0.1667, 0.8333, 0.0717], ["N", 0.0, 0.0, 0.0717], ["N", 0.1667, 0.3333, 0.0717], ["N", 0.3333, 0.6667, 0.0717], ["N", 0.3333, 0.1667, 0.0717], ["N", 0.5, 0.5, 0.0717], ["N", 0.6667, 0.8333, 0.0717], ["N", 0.5, 0.0, 0.0717], ["N", 0.6667, 0.3333, 0.0717], ["N", 0.8333, 0.6667, 0.0717], ["N", 0.8333, 0.1667, 0.0717], ["Ga", 0.0, 0.5, 0.1151], ["Ga", 0.1667, 0.8333, 0.1151], ["Ga", 0.0, 0.0, 0.1151], ["Ga", 0.1667, 0.3333, 0.1151], ["Ga", 0.3333, 0.6667, 0.1151], ["Ga", 0.3333, 0.1667, 0.1151], ["Ga", 0.5, 0.5, 0.1151], ["Ga", 0.6667, 0.8333, 0.1151], ["Ga", 0.5, 0.0, 0.1151], ["Ga", 0.6667, 0.3333, 0.1151], ["Ga", 0.8333, 0.6667, 0.1151], ["Ga", 0.8333, 0.1667, 0.1151], ["N", 0.1667, 0.6667, 0.1292], ["N", 0.3333, 1.0, 0.1292], ["N", 0.1667, 0.1667, 0.1292], ["N", 0.3333, 0.5, 0.1292], ["N", 0.5, 0.8333, 0.1292], ["N", 0.5, 0.3333, 0.1292], ["N", 0.6667, 0.6667, 0.1292], ["N", 0.8333, 1.0, 0.1292], ["N", 0.6667, 0.1667, 0.1292], ["N", 0.8333, 0.5, 0.1292], ["N", 0.0, 0.8333, 0.1292], ["N", 1.0, 0.3333, 0.1292], ["Ga", 0.1667, 0.6667, 0.1726], ["Ga", 0.3333, 1.0, 0.1726], ["Ga", 0.1667, 0.1667, 0.1726], ["Ga", 0.3333, 0.5, 0.1726], ["Ga", 0.5, 0.8333, 0.1726], ["Ga", 0.5, 0.3333, 0.1726], ["Ga", 0.6667, 0.6667, 0.1726], ["Ga", 0.8333, 1.0, 0.1726], ["Ga", 0.6667, 0.1667, 0.1726], ["Ga", 0.8333, 0.5, 0.1726], ["Ga", 0.0, 0.8333, 0.1726], ["Ga", 1.0, 0.3333, 0.1726], ["N", 0.0, 0.5, 0.1868], ["N", 0.1667, 0.8333, 0.1868], ["N", 0.0, 0.0, 0.1868], ["N", 0.1667, 0.3333, 0.1868], ["N", 0.3333, 0.6667, 0.1868], ["N", 0.3333, 0.1667, 0.1868], ["N", 0.5, 0.5, 0.1868], ["N", 0.6667, 0.8333, 0.1868], ["N", 0.5, 0.0, 0.1868], ["N", 0.6667, 0.3333, 0.1868], ["N", 0.8333, 0.6667, 0.1868], ["N", 0.8333, 0.1667, 0.1868], ["Ga", 0.0, 0.5, 0.2301], ["Ga", 0.1667, 0.8333, 0.2301], ["Ga", 0.0, 0.0, 0.2301], ["Ga", 0.1667, 0.3333, 0.2301], ["Ga", 0.3333, 0.6667, 0.2301], ["Ga", 0.3333, 0.1667, 0.2301], ["Ga", 0.5, 0.5, 0.2301], ["Ga", 0.6667, 0.8333, 0.2301], ["Ga", 0.5, 0.0, 0.2301], ["Ga", 0.6667, 0.3333, 0.2301], ["Ga", 0.8333, 0.6667, 0.2301], ["Ga", 0.8333, 0.1667, 0.2301], ["N", 0.1667, 0.6667, 0.2443], ["N", 0.3333, 1.0, 0.2443], ["N", 0.1667, 0.1667, 0.2443], ["N", 0.3333, 0.5, 0.2443], ["N", 0.5, 0.8333, 0.2443], ["N", 0.5, 0.3333, 0.2443], ["N", 0.6667, 0.6667, 0.2443], ["N", 0.8333, 1.0, 0.2443], ["N", 0.6667, 0.1667, 0.2443], ["N", 0.8333, 0.5, 0.2443], ["N", 0.0, 0.8333, 0.2443], ["N", 1.0, 0.3333, 0.2443], ["H", 0.3333, 1.0, 0.2669], ["H", 0.1667, 0.1667, 0.2669], ["H", 0.3333, 0.5, 0.2669], ["H", 0.5, 0.8333, 0.2669], ["H", 0.6667, 0.6667, 0.2669], ["H", 0.6667, 0.1667, 0.2669], ["H", 0.8333, 0.5, 0.2669], ["H", 0.0, 0.8333, 0.2669], ["H", 1.0, 0.3333, 0.2669], ["O", 0.4563, 0.1272, 0.8881], ["O", 0.0566, 0.4874, 0.8461], ["O", 0.3593, 0.1504, 0.8182], ["Ti", 0.5907, 0.7148, 0.8261], ["In", 0.6736, 0.5207, 0.8656], ["Ti", 0.8234, 0.6654, 0.7884], ["O", 0.6867, 0.3208, 0.8497], ["O", 0.9874, 0.674, 0.7622], ["Ti", 0.0593, 0.8391, 0.7444], ["O", 0.9858, 0.4852, 0.6618], ["O", 0.188, 0.2807, 0.8259], ["O", 0.1631, 0.6212, 0.717], ["In", 0.0015, 0.142, 0.6909], ["In", 0.4836, 0.5702, 0.7657], ["O", 0.4131, 0.1127, 0.7403], ["O", 0.6296, 0.8879, 0.8398], ["O", 0.5043, 0.0015, 0.6608], ["Ti", 0.2907, 0.1862, 0.7478], ["O", 0.0699, 0.9261, 0.823], ["O", 0.3466, 0.1678, 0.9566], ["O", 0.6653, 0.0235, 0.9023], ["O", 0.4404, 0.5368, 0.811], ["O", 0.6509, 0.6512, 0.7076], ["O", 0.7021, 0.3304, 0.6614], ["In", 0.7106, 0.0836, 0.817], ["O", 0.9972, 0.3185, 0.7089], ["O", 0.0103, 0.5128, 0.9563], ["In", 0.4889, 0.9029, 0.872], ["In", 0.8992, 0.4425, 0.7639], ["In", 0.3424, 0.9857, 0.6871], ["O", 0.8349, 0.6741, 0.6612], ["O", 0.9481, 0.7959, 0.711], ["O", 0.4563, 0.3326, 0.715], ["Ti", 0.8313, 0.1909, 0.8924], ["O", 0.7501, 0.6955, 0.8214], ["O", 0.8023, 0.1331, 0.9582], ["In", 0.0638, 0.3797, 0.9311], ["Ti", 0.8715, 0.4335, 0.8369], ["In", 0.7005, 0.6889, 0.9328], ["O", 0.7039, 0.5072, 0.9104], ["O", 0.6996, 0.3457, 0.9595], ["O", 0.1944, 0.7957, 0.8504], ["Ti", 0.0358, 0.012, 0.7933], ["Ti", 0.65, 0.9832, 0.9435], ["In", 0.4625, 0.6224, 0.6888], ["O", 0.478, 0.9229, 0.7195], ["O", 0.6119, 0.7733, 0.7834], ["O", 0.3097, 0.8267, 0.7772], ["O", 0.8361, 0.1991, 0.8538], ["O", 0.1236, 0.1783, 0.7695], ["O", 0.1572, 0.987, 0.8992], ["O", 0.8593, 0.4838, 0.7127], ["O", 0.1664, 0.275, 0.6615], ["Ti", 0.3261, 0.7825, 0.7405], ["Ti", 0.4939, 0.1939, 0.8518], ["O", 0.6759, 0.8442, 0.9602], ["O", 0.6833, 0.3234, 0.7544], ["Ti", 0.8183, 0.477, 0.9362], ["O", 0.6543, 0.0554, 0.771], ["O", 0.8355, 0.1651, 0.6631], ["O", 0.6584, 0.8184, 0.664], ["O", 0.5076, 0.9976, 0.959], ["Ti", 0.5909, 0.1395, 0.7441], ["Ti", 0.2156, 0.7071, 0.9345], ["O", 0.532, 0.5211, 0.9605], ["In", 0.7579, 0.9388, 0.7594], ["Ti", 0.3329, 0.3009, 0.6843], ["Ti", 0.8141, 0.7941, 0.6851], ["In", 0.0471, 0.2884, 0.7981], ["O", 0.3686, 0.4089, 0.8986], ["O", 0.0907, 0.4381, 0.7646], ["O", 0.532, 0.7087, 0.9143], ["O", 0.6978, 0.1792, 0.7101], ["O", 0.3032, 0.6513, 0.9597], ["Ti", 0.4097, 0.5847, 0.8904], ["Ti", 0.1713, 0.6327, 0.8698], ["O", 0.8376, 0.6391, 0.9582], ["O", 0.681, 0.5721, 0.7634], ["O", 0.3532, 0.8458, 0.9095], ["O", 0.5655, 0.628, 0.8629], ["In", 0.3286, 0.0165, 0.9255], ["O", 0.9817, 0.963, 0.9613], ["O", 0.8595, 0.8154, 0.8995], ["O", 0.8667, 0.3044, 0.8021], ["O", 0.2907, 0.43, 0.7085], ["O", 0.343, 0.154, 0.6633], ["O", 0.1879, 0.151, 0.7129], ["O", 0.8502, 0.5226, 0.803], ["O", 0.0746, 0.6647, 0.9023], ["In", 0.3707, 0.3532, 0.9404], ["O", 0.481, 0.362, 0.8482], ["O", 0.9859, 0.1847, 0.906], ["O", 0.179, 0.3249, 0.9584], ["O", 0.1701, 0.8303, 0.6618], ["O", 0.9089, 0.8574, 0.7689], ["In", 0.0324, 0.6643, 0.6884], ["O", 0.499, 0.0315, 0.8348], ["Ti", 0.1575, 0.4587, 0.7252], ["In", 0.6528, 0.9898, 0.6872], ["In", 0.0014, 0.0096, 0.919], ["O", 0.9488, 0.9645, 0.6634], ["O", 0.389, 0.6499, 0.7386], ["In", 0.0224, 0.7985, 0.876], ["O", 0.3598, 0.6849, 0.8604], ["O", 0.1788, 0.9946, 0.7685], ["O", 0.8689, 0.357, 0.9093], ["O", 0.1957, 0.8363, 0.9574], ["O", 0.8862, 0.0565, 0.798], ["O", 0.2084, 0.8587, 0.7214], ["O", 0.4619, 0.4567, 0.6613], ["In", 0.6649, 0.4694, 0.7222], ["In", 0.27, 0.9296, 0.8125], ["O", 0.8835, 0.5889, 0.8577], ["Ti", 0.8339, 0.3314, 0.6838], ["Ti", 0.3619, 0.3312, 0.8162], ["O", 0.3903, 0.3459, 0.7722], ["O", 0.2154, 0.5457, 0.9046], ["O", 0.3421, 0.6694, 0.6636], ["O", 0.8093, 0.9716, 0.7143]]}, "structure_after_r2scan": {"lattice_angstrom": [[9.567, 5.524, 0.0], [-9.567, 5.524, 0.0], [0.0, 0.0, 45.146]], "sites_fractional": [["Ga", 0.998, 0.4981, 0.6217], ["Ga", 0.1624, 0.8292, 0.621], ["Ga", 0.9929, 0.9942, 0.623], ["Ga", 0.1638, 0.3268, 0.623], ["Ga", 0.3306, 0.6645, 0.6234], ["Ga", 0.3297, 0.1618, 0.6219], ["Ga", 0.4916, 0.492, 0.6222], ["Ga", 0.6607, 0.8311, 0.6226], ["Ga", 0.4978, 0.9976, 0.62], ["Ga", 0.666, 0.3313, 0.621], ["Ga", 0.8303, 0.6638, 0.6207], ["Ga", 0.8303, 0.1648, 0.6217], ["N", 0.1644, 0.6637, 0.6076], ["N", 0.3297, 0.997, 0.6073], ["N", 0.1618, 0.1592, 0.608], ["N", 0.3275, 0.495, 0.608], ["N", 0.4972, 0.8302, 0.6072], ["N", 0.4972, 0.329, 0.608], ["N", 0.6601, 0.6622, 0.6088], ["N", 0.8283, 0.9969, 0.6079], ["N", 0.6657, 0.1652, 0.6068], ["N", 0.8316, 0.4992, 0.6069], ["N", 0.9965, 0.8316, 0.6073], ["N", 0.9991, 0.3306, 0.6083], ["Ga", 0.1669, 0.6662, 0.5644], ["Ga", 0.3328, 0.9998, 0.564], ["Ga", 0.1658, 0.1655, 0.5645], ["Ga", 0.3321, 0.4995, 0.5646], ["Ga", 0.4997, 0.8325, 0.5642], ["Ga", 0.4997, 0.3329, 0.5643], ["Ga", 0.6654, 0.6662, 0.5646], ["Ga", 0.8326, 0.9996, 0.5644], ["Ga", 0.667, 0.1666, 0.5638], ["Ga", 0.8335, 0.5001, 0.5639], ["Ga", 0.9999, 0.8338, 0.5641], ["Ga", 0.0004, 0.3331, 0.5645], ["N", 0.0, 0.5, 0.5498], ["N", 0.1667, 0.8333, 0.5498], ["N", 0.0, 0.0, 0.5498], ["N", 0.1667, 0.3333, 0.5498], ["N", 0.3333, 0.6667, 0.5498], ["N", 0.3333, 0.1667, 0.5498], ["N", 0.5, 0.5, 0.5498], ["N", 0.6667, 0.8333, 0.5498], ["N", 0.5, 0.0, 0.5498], ["N", 0.6667, 0.3333, 0.5498], ["N", 0.8333, 0.6667, 0.5498], ["N", 0.8333, 0.1667, 0.5498], ["Ga", 0.0, 0.5, 0.5064], ["Ga", 0.1667, 0.8333, 0.5064], ["Ga", 0.0, 0.0, 0.5064], ["Ga", 0.1667, 0.3333, 0.5064], ["Ga", 0.3333, 0.6667, 0.5064], ["Ga", 0.3333, 0.1667, 0.5064], ["Ga", 0.5, 0.5, 0.5064], ["Ga", 0.6667, 0.8333, 0.5064], ["Ga", 0.5, 0.0, 0.5064], ["Ga", 0.6667, 0.3333, 0.5064], ["Ga", 0.8333, 0.6667, 0.5064], ["Ga", 0.8333, 0.1667, 0.5064], ["N", 0.1667, 0.6667, 0.4922], ["N", 0.3333, 1.0, 0.4922], ["N", 0.1667, 0.1667, 0.4922], ["N", 0.3333, 0.5, 0.4922], ["N", 0.5, 0.8333, 0.4922], ["N", 0.5, 0.3333, 0.4922], ["N", 0.6667, 0.6667, 0.4922], ["N", 0.8333, 1.0, 0.4922], ["N", 0.6667, 0.1667, 0.4922], ["N", 0.8333, 0.5, 0.4922], ["N", 0.0, 0.8333, 0.4922], ["N", 1.0, 0.3333, 0.4922], ["Ga", 0.1667, 0.6667, 0.4489], ["Ga", 0.3333, 1.0, 0.4489], ["Ga", 0.1667, 0.1667, 0.4489], ["Ga", 0.3333, 0.5, 0.4489], ["Ga", 0.5, 0.8333, 0.4489], ["Ga", 0.5, 0.3333, 0.4489], ["Ga", 0.6667, 0.6667, 0.4489], ["Ga", 0.8333, 1.0, 0.4489], ["Ga", 0.6667, 0.1667, 0.4489], ["Ga", 0.8333, 0.5, 0.4489], ["Ga", 0.0, 0.8333, 0.4489], ["Ga", 1.0, 0.3333, 0.4489], ["N", 0.0, 0.5, 0.4347], ["N", 0.1667, 0.8333, 0.4347], ["N", 0.0, 0.0, 0.4347], ["N", 0.1667, 0.3333, 0.4347], ["N", 0.3333, 0.6667, 0.4347], ["N", 0.3333, 0.1667, 0.4347], ["N", 0.5, 0.5, 0.4347], ["N", 0.6667, 0.8333, 0.4347], ["N", 0.5, 0.0, 0.4347], ["N", 0.6667, 0.3333, 0.4347], ["N", 0.8333, 0.6667, 0.4347], ["N", 0.8333, 0.1667, 0.4347], ["Ga", 0.0, 0.5, 0.3914], ["Ga", 0.1667, 0.8333, 0.3914], ["Ga", 0.0, 0.0, 0.3914], ["Ga", 0.1667, 0.3333, 0.3914], ["Ga", 0.3333, 0.6667, 0.3914], ["Ga", 0.3333, 0.1667, 0.3914], ["Ga", 0.5, 0.5, 0.3914], ["Ga", 0.6667, 0.8333, 0.3914], ["Ga", 0.5, 0.0, 0.3914], ["Ga", 0.6667, 0.3333, 0.3914], ["Ga", 0.8333, 0.6667, 0.3914], ["Ga", 0.8333, 0.1667, 0.3914], ["N", 0.1667, 0.6667, 0.3772], ["N", 0.3333, 1.0, 0.3772], ["N", 0.1667, 0.1667, 0.3772], ["N", 0.3333, 0.5, 0.3772], ["N", 0.5, 0.8333, 0.3772], ["N", 0.5, 0.3333, 0.3772], ["N", 0.6667, 0.6667, 0.3772], ["N", 0.8333, 1.0, 0.3772], ["N", 0.6667, 0.1667, 0.3772], ["N", 0.8333, 0.5, 0.3772], ["N", 0.0, 0.8333, 0.3772], ["N", 1.0, 0.3333, 0.3772], ["H", 0.3333, 1.0, 0.3546], ["H", 0.1667, 0.1667, 0.3546], ["H", 0.3333, 0.5, 0.3546], ["H", 0.5, 0.8333, 0.3546], ["H", 0.6667, 0.6667, 0.3546], ["H", 0.6667, 0.1667, 0.3546], ["H", 0.8333, 0.5, 0.3546], ["H", 0.0, 0.8333, 0.3546], ["H", 1.0, 0.3333, 0.3546], ["Ga", 0.0042, 0.5074, 0.9979], ["Ga", 0.1692, 0.8388, 0.9987], ["Ga", 0.0037, 0.0047, 0.9994], ["Ga", 0.1696, 0.3357, 0.9992], ["Ga", 0.3334, 0.6693, 0.999], ["Ga", 0.3366, 0.1697, 0.9984], ["Ga", 0.5089, 0.5101, 0.0011], ["Ga", 0.6736, 0.8373, 0.0021], ["Ga", 0.5022, 0.0007, 0.001], ["Ga", 0.6707, 0.3369, 0.0001], ["Ga", 0.8394, 0.6691, 0.9997], ["Ga", 0.831, 0.1641, 0.9976], ["N", 0.1678, 0.6714, 0.0138], ["N", 0.3364, 0.0043, 0.0133], ["N", 0.1733, 0.1725, 0.014], ["N", 0.3361, 0.5039, 0.0137], ["N", 0.502, 0.8329, 0.0143], ["N", 0.5031, 0.337, 0.0133], ["N", 0.6756, 0.6723, 0.0151], ["N", 0.8391, 0.0063, 0.0148], ["N", 0.6689, 0.1691, 0.0138], ["N", 0.8382, 0.5025, 0.0143], ["N", 0.0038, 0.8365, 0.0138], ["N", 0.9998, 0.3354, 0.0113], ["Ga", 0.1664, 0.6673, 0.0569], ["Ga", 0.3333, 0.0006, 0.057], ["Ga", 0.1679, 0.1676, 0.057], ["Ga", 0.3334, 0.5006, 0.057], ["Ga", 0.4996, 0.8326, 0.0575], ["Ga", 0.5, 0.3333, 0.057], ["Ga", 0.6684, 0.6674, 0.0579], ["Ga", 0.8349, 0.0016, 0.0575], ["Ga", 0.6676, 0.1672, 0.0571], ["Ga", 0.8345, 0.5006, 0.0572], ["Ga", 0.0005, 0.8337, 0.057], ["Ga", 0.9995, 0.3335, 0.0561], ["N", 0.0, 0.5, 0.0717], ["N", 0.1667, 0.8333, 0.0717], ["N", 0.0, 0.0, 0.0717], ["N", 0.1667, 0.3333, 0.0717], ["N", 0.3333, 0.6667, 0.0717], ["N", 0.3333, 0.1667, 0.0717], ["N", 0.5, 0.5, 0.0717], ["N", 0.6667, 0.8333, 0.0717], ["N", 0.5, 0.0, 0.0717], ["N", 0.6667, 0.3333, 0.0717], ["N", 0.8333, 0.6667, 0.0717], ["N", 0.8333, 0.1667, 0.0717], ["Ga", 0.0, 0.5, 0.1151], ["Ga", 0.1667, 0.8333, 0.1151], ["Ga", 0.0, 0.0, 0.1151], ["Ga", 0.1667, 0.3333, 0.1151], ["Ga", 0.3333, 0.6667, 0.1151], ["Ga", 0.3333, 0.1667, 0.1151], ["Ga", 0.5, 0.5, 0.1151], ["Ga", 0.6667, 0.8333, 0.1151], ["Ga", 0.5, 0.0, 0.1151], ["Ga", 0.6667, 0.3333, 0.1151], ["Ga", 0.8333, 0.6667, 0.1151], ["Ga", 0.8333, 0.1667, 0.1151], ["N", 0.1667, 0.6667, 0.1292], ["N", 0.3333, 1.0, 0.1292], ["N", 0.1667, 0.1667, 0.1292], ["N", 0.3333, 0.5, 0.1292], ["N", 0.5, 0.8333, 0.1292], ["N", 0.5, 0.3333, 0.1292], ["N", 0.6667, 0.6667, 0.1292], ["N", 0.8333, 1.0, 0.1292], ["N", 0.6667, 0.1667, 0.1292], ["N", 0.8333, 0.5, 0.1292], ["N", 0.0, 0.8333, 0.1292], ["N", 1.0, 0.3333, 0.1292], ["Ga", 0.1667, 0.6667, 0.1726], ["Ga", 0.3333, 1.0, 0.1726], ["Ga", 0.1667, 0.1667, 0.1726], ["Ga", 0.3333, 0.5, 0.1726], ["Ga", 0.5, 0.8333, 0.1726], ["Ga", 0.5, 0.3333, 0.1726], ["Ga", 0.6667, 0.6667, 0.1726], ["Ga", 0.8333, 1.0, 0.1726], ["Ga", 0.6667, 0.1667, 0.1726], ["Ga", 0.8333, 0.5, 0.1726], ["Ga", 0.0, 0.8333, 0.1726], ["Ga", 1.0, 0.3333, 0.1726], ["N", 0.0, 0.5, 0.1868], ["N", 0.1667, 0.8333, 0.1868], ["N", 0.0, 0.0, 0.1868], ["N", 0.1667, 0.3333, 0.1868], ["N", 0.3333, 0.6667, 0.1868], ["N", 0.3333, 0.1667, 0.1868], ["N", 0.5, 0.5, 0.1868], ["N", 0.6667, 0.8333, 0.1868], ["N", 0.5, 0.0, 0.1868], ["N", 0.6667, 0.3333, 0.1868], ["N", 0.8333, 0.6667, 0.1868], ["N", 0.8333, 0.1667, 0.1868], ["Ga", 0.0, 0.5, 0.2301], ["Ga", 0.1667, 0.8333, 0.2301], ["Ga", 0.0, 0.0, 0.2301], ["Ga", 0.1667, 0.3333, 0.2301], ["Ga", 0.3333, 0.6667, 0.2301], ["Ga", 0.3333, 0.1667, 0.2301], ["Ga", 0.5, 0.5, 0.2301], ["Ga", 0.6667, 0.8333, 0.2301], ["Ga", 0.5, 0.0, 0.2301], ["Ga", 0.6667, 0.3333, 0.2301], ["Ga", 0.8333, 0.6667, 0.2301], ["Ga", 0.8333, 0.1667, 0.2301], ["N", 0.1667, 0.6667, 0.2443], ["N", 0.3333, 1.0, 0.2443], ["N", 0.1667, 0.1667, 0.2443], ["N", 0.3333, 0.5, 0.2443], ["N", 0.5, 0.8333, 0.2443], ["N", 0.5, 0.3333, 0.2443], ["N", 0.6667, 0.6667, 0.2443], ["N", 0.8333, 1.0, 0.2443], ["N", 0.6667, 0.1667, 0.2443], ["N", 0.8333, 0.5, 0.2443], ["N", 0.0, 0.8333, 0.2443], ["N", 1.0, 0.3333, 0.2443], ["H", 0.3333, 1.0, 0.2669], ["H", 0.1667, 0.1667, 0.2669], ["H", 0.3333, 0.5, 0.2669], ["H", 0.5, 0.8333, 0.2669], ["H", 0.6667, 0.6667, 0.2669], ["H", 0.6667, 0.1667, 0.2669], ["H", 0.8333, 0.5, 0.2669], ["H", 0.0, 0.8333, 0.2669], ["H", 1.0, 0.3333, 0.2669], ["O", 0.4435, 0.1341, 0.8851], ["O", 0.0582, 0.527, 0.8455], ["O", 0.3392, 0.1721, 0.8206], ["Ti", 0.5647, 0.7376, 0.8287], ["In", 0.6695, 0.549, 0.8651], ["Ti", 0.8055, 0.6791, 0.791], ["O", 0.6774, 0.3544, 0.8503], ["O", 0.9817, 0.6825, 0.7611], ["Ti", 0.0521, 0.8505, 0.7469], ["O", 0.9808, 0.4926, 0.6625], ["O", 0.1845, 0.3281, 0.8318], ["O", 0.1643, 0.6368, 0.7172], ["In", 0.994, 0.1456, 0.6914], ["In", 0.482, 0.6049, 0.7667], ["O", 0.4081, 0.132, 0.7575], ["O", 0.626, 0.9215, 0.8404], ["O", 0.4979, 0.0049, 0.6605], ["Ti", 0.3032, 0.2184, 0.7518], ["O", 0.014, 0.9367, 0.8324], ["O", 0.36, 0.186, 0.9561], ["O", 0.6629, 0.0518, 0.9016], ["O", 0.4188, 0.567, 0.8116], ["O", 0.6493, 0.6528, 0.7055], ["O", 0.6932, 0.3362, 0.6613], ["In", 0.7171, 0.1137, 0.8172], ["O", 0.9887, 0.3233, 0.7084], ["O", 0.0084, 0.5265, 0.9556], ["In", 0.4864, 0.9508, 0.8715], ["In", 0.8965, 0.46, 0.7644], ["In", 0.3312, 0.9884, 0.6852], ["O", 0.8416, 0.6832, 0.6619], ["O", 0.9387, 0.8115, 0.7129], ["O", 0.4472, 0.3238, 0.7176], ["Ti", 0.8279, 0.2172, 0.8929], ["O", 0.7145, 0.6915, 0.8225], ["O", 0.7973, 0.1245, 0.9568], ["In", 0.0766, 0.4079, 0.9296], ["Ti", 0.8685, 0.4584, 0.8382], ["In", 0.6944, 0.6961, 0.9331], ["O", 0.6968, 0.5222, 0.9102], ["O", 0.6985, 0.3548, 0.9595], ["O", 0.2087, 0.8382, 0.8464], ["Ti", 0.0284, 0.0178, 0.7987], ["Ti", 0.6425, 0.971, 0.9412], ["In", 0.4622, 0.6357, 0.689], ["O", 0.469, 0.9663, 0.7195], ["O", 0.6076, 0.8025, 0.7863], ["O", 0.317, 0.8298, 0.7759], ["O", 0.8343, 0.2423, 0.854], ["O", 0.1537, 0.1993, 0.7795], ["O", 0.144, 0.0178, 0.898], ["O", 0.8528, 0.4934, 0.7127], ["O", 0.1628, 0.2842, 0.6632], ["Ti", 0.3259, 0.8007, 0.7385], ["Ti", 0.4843, 0.2254, 0.8504], ["O", 0.6952, 0.8514, 0.9615], ["O", 0.6795, 0.3415, 0.7557], ["Ti", 0.8129, 0.4899, 0.9364], ["O", 0.6556, 0.0787, 0.7708], ["O", 0.8295, 0.1721, 0.6635], ["O", 0.6559, 0.8295, 0.6651], ["O", 0.5113, 0.985, 0.9603], ["Ti", 0.5833, 0.1556, 0.746], ["Ti", 0.2159, 0.7291, 0.9337], ["O", 0.5286, 0.534, 0.9608], ["In", 0.7577, 0.9576, 0.7608], ["Ti", 0.3234, 0.3051, 0.6862], ["Ti", 0.8113, 0.8004, 0.6852], ["In", 0.0492, 0.3112, 0.7994], ["O", 0.3786, 0.4583, 0.9015], ["O", 0.0897, 0.4477, 0.7631], ["O", 0.5413, 0.7647, 0.9168], ["O", 0.695, 0.1987, 0.7112], ["O", 0.2985, 0.6656, 0.959], ["Ti", 0.4173, 0.6328, 0.893], ["Ti", 0.1776, 0.6768, 0.8675], ["O", 0.8374, 0.6495, 0.9588], ["O", 0.6741, 0.597, 0.7632], ["O", 0.3519, 0.8741, 0.9098], ["O", 0.5652, 0.6621, 0.8657], ["In", 0.3035, 0.0301, 0.9238], ["O", 0.0399, 0.0154, 0.961], ["O", 0.8502, 0.8342, 0.9016], ["O", 0.8707, 0.3318, 0.8024], ["O", 0.2941, 0.4481, 0.7119], ["O", 0.3321, 0.1599, 0.6641], ["O", 0.1821, 0.1668, 0.717], ["O", 0.8407, 0.5408, 0.8034], ["O", 0.0839, 0.7082, 0.8992], ["In", 0.3702, 0.3661, 0.94], ["O", 0.4688, 0.3914, 0.8478], ["O", 0.9841, 0.2109, 0.9055], ["O", 0.1818, 0.3434, 0.9577], ["O", 0.1611, 0.8325, 0.6619], ["O", 0.8998, 0.8711, 0.7719], ["In", 0.0204, 0.6714, 0.6891], ["O", 0.5074, 0.075, 0.8306], ["Ti", 0.1458, 0.4651, 0.7236], ["In", 0.6479, 0.0055, 0.6883], ["In", 0.9843, 0.0293, 0.9204], ["O", 0.9479, 0.9718, 0.6637], ["O", 0.429, 0.7053, 0.734], ["In", 0.014, 0.8322, 0.8734], ["O", 0.3728, 0.7278, 0.8606], ["O", 0.1562, 0.9727, 0.7782], ["O", 0.8702, 0.3839, 0.909], ["O", 0.1919, 0.8513, 0.9574], ["O", 0.8912, 0.0862, 0.7972], ["O", 0.204, 0.8809, 0.7229], ["O", 0.4526, 0.4586, 0.663], ["In", 0.6565, 0.4792, 0.7243], ["In", 0.3042, 0.9649, 0.8079], ["O", 0.8812, 0.6169, 0.8574], ["Ti", 0.8246, 0.3402, 0.6843], ["Ti", 0.3433, 0.3549, 0.817], ["O", 0.3994, 0.3858, 0.773], ["O", 0.2166, 0.5811, 0.9032], ["O", 0.3359, 0.6717, 0.6632], ["O", 0.8006, 0.9832, 0.7152]]}, "definitions": "The barrier for holes is the channel's valence edge less the insulator's, and that for electrons is the insulator's conduction edge less the channel's. By our own rule, the glass's valence edge passes over one filled level for every 20 anions, which in oxides usually puts it 0.2 to 0.7 eV under the highest, and with nitrogen can put it further. Its conduction edge passes over up to as many empty levels that are spread over fewer than ten atoms.", "run_times": ["r²SCAN and HSE06 on the channel's crystal (4 atoms): 11 s on 16 vCPUs (Intel Xeon).", "melt, quench and vibrations of the glass with PET-MAD, 6 runs (110 atoms): 2,303 to 4,123 s each on 4 vCPUs (AMD EPYC).", "r²SCAN relaxation of the glass in the DFT code, 6 runs (110 atoms): 194 to 642 s each on 16 vCPUs (AMD EPYC).", "levels of the glass in the DFT code, once with HSE06 and twice with dielectric-dependent PBE0, 6 runs (110 atoms): 297 to 494 s each on 16 vCPUs (AMD EPYC).", "melt and quench of the insulator on the channel with PET-MAD, 10 runs (287 atoms): 981 to 1,920 s each on 16 vCPUs (AMD EPYC, Intel Xeon).", "r²SCAN relaxation of the stack in the DFT code, 10 runs (377 atoms): 489 to 1,010 s each on 16 vCPUs (Intel Xeon)."]}